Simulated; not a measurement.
{"formula": "Ba3Si2P4", "space_group": "C2/c", "property": "electronic permittivity and Born charges", "method": {"name": "HSE06 perturbation theory, with the ions held, on the structure from r²SCAN+rVV10", "program": "dft", "known_error": "In our tests of HSE06 on 19 crystals without moments, the electronic permittivity was typically 2% from the measured one, and at worst 35% too low."}, "notes": ["The structure's stability wasn't tested in HSE06."], "caution": "Some of these results are doubtful; see the notes after them.", "structure": {"cell": {"a": 9.399, "b": 16.993, "c": 7.53, "beta": 122.49}, "sites": [["Ba", "4e", 0, 0.0559, 0.25], ["Ba", "4e", 0, 0.5641, 0.25], ["Ba", "4e", 0, 0.8068, 0.25], ["Si", "8f", 0.1507, 0.3173, 0.3456], ["P", "8f", 0.2392, 0.4239, 0.256], ["P", "8f", 0.2452, 0.1982, 0.2998]], "relaxed_in": "r²SCAN+rVV10", "starting_structure": "a guess, made by putting other elements into another crystal's structure, and relaxing or resizing it with learned potentials"}, "values": {"electronic_permittivity": null, "refractive_index": null, "principal_refractive_indices": null, "birefringence": null, "reflectance_below_the_gap": null, "electronic_polarisability_Å3_per_formula_unit": null, "electronic_permittivity_tensor": null, "born_charges_e": null}, "ground_state": {"method": "r²SCAN+rVV10", "program": "dft", "energy_above_hull_meV_per_atom": 5, "magnetic_order": "none"}, "notes_on_the_results": {"notes": ["Those differ slightly, which adds to the error of any difference between the runs, and can by itself fail a check.", "The numbers that follow are only as calculated, and are too unsure to count as results. The response to a field didn't converge with the k-points of our usual mesh, and no finer one was run.", "Electronic permittivity ε∞, with the ions held: 7.43 along b, and from 6.91 to 7.30 in the plane of a and c, with a mean of 7.21. Well below the gap and above the vibrations, the mean gives a refractive index of 2.685, and the birefringence is 0.097.", "Born charges in e, as means over directions: Ba1 +2.74 (principal values +2.11, +2.98 and +3.14), Ba2 +2.67 (principal values +2.39, +2.77 and +2.85), Ba3 +2.74 (principal values +1.89, +2.52 and +3.80), Si +1.79 (principal values +0.90, +1.30 and +3.18), P1 −3.18 (principal values −4.15, −2.87 and −2.51), P2 −2.68 (principal values −3.10, −2.75 and −2.19).", "Where the gap without exact exchange is narrow or closed, as it is here, HSE06's electronic permittivity can be far off.", "The remaining notes are on the crystal's structure and ground state.", "At its size, the gap in r²SCAN+rVV10 is typically 20 to 40% too narrow, by our tests, and can be under half the real one."]}, "run_times": {"this_property": ["HSE06 single point (18 atoms, 16 k-points): 21 s on 16 vCPUs (AMD EPYC).", "HSE06 DFPT permittivity and Born charges with their ground state (18 atoms, 16 k-points): 19 min on 32 vCPUs (AMD EPYC).", "r²SCAN DFPT permittivity and Born charges with their ground state (18 atoms, 16 k-points): 89 s on 16 vCPUs (AMD EPYC).", "r²SCAN DFPT permittivity and Born charges with their ground state (18 atoms, 48 k-points, further k-points of its own for the field's response): 57 s on 16 vCPUs (AMD EPYC).", "Together these used 11 vCPU-hours."]}}